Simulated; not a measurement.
{"material": "Hf0.75Zr0.25O2 with Sc on 6.25% of the cation sites and compensating vacancies on 1.56% of the O sites, stress-free", "series": ["Fluorite oxides with 2 Sc on cation sites and 1 anion vacancy, in a cell of 32 formula units, stress-free: the host changes", "Hf0.75Zr0.25O2 with 2 X on cation sites and 1 anion vacancy, in a cell of 32 formula units, stress-free: the element X changes", "Hf0.75Zr0.25O2 with 2n Sc on cation sites and n anion vacancies, in a cell of 32 formula units, stress-free: the number n changes"], "method": "Plane-wave PAW DFT in our DFT code, with static nuclei, in a neutral periodic cell of 32 formula units, Hf23Zr7Sc2O63. Structures were searched with the learned potential PET-MAD, which also proposed the steps, and relaxed on r²SCAN+rVV10's forces at the k-point (¼, ¼, ¼). Values in r²SCAN, PBEsol and LDA are each relaxed again in that functional, on its own lattice, and HSE06's are single points on the r²SCAN+rVV10 structures. Energies, gaps and charges are taken on four k-points that include Γ, after a search for lower electronic states, which also tries spin in the main method, and in the others if the gap is narrow. A gap is between the last filled and the first empty level there, a defect's included. The smooth cutoff is centred at 570 eV, or 510 eV in HSE06. The cell's edges are free and its angles held. The polar phase's long axis is a, its polar and spacer layers alternate along b, and its polar axis is c. Space groups are those of the pure oxides. The starting state was tested for a plateau by relaxing its atoms further, towards 0.001 eV/Å, and then its cell if they moved, and any fall of over 0.5 meV per formula unit was kept. The reversed states and any minimum on a route weren't tested so. The cations are in one fixed quasi-random arrangement. Coordinations are Hoppe's effective ones, with their weighted bond lengths. The dopants' and vacancies' sites aren't searched again in the reversed state, so it can differ in energy. Uniform reversal is a climbing elastic band on which the rows of anions along c are held in step, as is the ions' net shift along a and b. The atoms are otherwise free. A barrier is its top over the starting state. That top wasn't tested for a second unstable direction, so a lower way may lie beside it. The polarisation is half the charge that a reversal moves along c, by Berry phases. Those phases, and the images' and the reversed state's energies, are at (¼, ¼, ¼). The steepest slope is the field along c at which the band's own path would run downhill throughout. Nothing is relaxed in a field, so it only estimates the intrinsic coercive field. Real films switch by nuclei and moving walls, at lower fields. The free path holds no atoms, and its barrier depends on the cell's size. It was searched with PET-MAD, on which its way between the saddles rests. The other methods have only the saddle that is highest in the main one.", "known_errors": ["The checks against measurements give mean differences, for r²SCAN+rVV10 unless another method is named. Our marks were set beforehand. A value's is in brackets, and changes between compositions or stresses have to be within 50% of their size, with 80% going the right way.", "The polarisation by the tetragonal route, against spontaneous ones inferred from Y-doped HfO2 films: 12% off on 3 values (mark 20%). This met our marks.", "That polarisation, against √3 times the remanent one of (111) HfO2 films with Ce, Y or Zr: 2.1 times as large on 5 values (mark 20%); the changes are 46% off; 2 of 2 go the right way. This missed our marks. A remanent value counts only the part of a film that is polar and switches.", "The steepest slope of a uniform reversal's energy against its polarisation, on the route where it's least, against the coercive fields along c of (111) HfO2 films with Ce, Y or Zr: 7.7 times as large on 5 values (mark 50%). This missed our marks. Films switch by nuclei and moving walls.", "Barriers have no measured values. Other dopants weren't checked, nor the effects of vacancies or strain.", "VASP's r²SCAN+rVV10 differs by 4% on 22 barriers (of 74 meV per formula unit on average).", "In undoped crystals, on 24 barriers (of 106 meV per formula unit on average), the differences from the RPA are 5% for r²SCAN+rVV10, 7% for r²SCAN, 5% for PBEsol, 9% for LDA and 12% for HSE06.", "The free path is searched twice, the second time harder, and the lower sound one is kept. ", "Our DFT code warns that the Berry phases' mesh is coarse, but 2×2×4 k-points changed 15 polarisations by 0.3% at most.", "Another quasi-random arrangement of the dopants changed 48 uniform barriers by 11% on average, and 37 meV per formula unit at most."], "starting_state": {"r²SCAN+rVV10": {"a_b_c_A": [5.232, 5.029, 5.064], "volume_per_cation_site_A3": 33.31, "by_element": {"Sc": {"coordination": 6.2, "bond_A": 2.136, "bader_charge_e": 2.12}, "Hf": {"coordination": 6.7, "bond_A": 2.127, "bader_charge_e": 2.73}, "Zr": {"coordination": 6.7, "bond_A": 2.145, "bader_charge_e": 2.69}, "O": {"coordination": 3.4, "bond_A": 2.131, "bader_charge_e": -1.36}}, "mean_anion_shifts_from_fluorite_A": {"tetragonal_along_a": 0.34, "polar_along_c": 0.272, "antipolar_along_c": 0.271}}, "gap_eV": {"r²SCAN+rVV10": 3.92, "HSE06": 5.09}}, "uniform_reversal": {"by the tetragonal structure": {"motion": "The threefold oxygens go back through their fluorite sites, and the same layers end polar.", "barrier_meV_per_formula_unit": {"r²SCAN+rVV10": 56.3, "r²SCAN": 57.6, "PBEsol": 53.4, "LDA": 49.8, "HSE06": 53.9}, "polarisation_uC_per_cm2": {"r²SCAN+rVV10": 50.3, "r²SCAN": 48.7, "PBEsol": 50.9, "LDA": 52.9}, "steepest_slope_as_a_field_there_and_back_MV_per_cm": {"r²SCAN+rVV10": [13.5, 13.2], "r²SCAN": [13.4, 13.1], "PBEsol": [12.8, 12.6], "LDA": [12.6, 12.7]}, "reversed_state's_energy_meV_per_formula_unit": {"r²SCAN+rVV10": 6.0, "r²SCAN": 6.2, "PBEsol": 5.5, "LDA": 5.5}, "r²SCAN+rVV10": {"tetragonal_minimum": "yes", "anions'_mean_travel_against_the_cations_A": 0.544, "effective_charge_of_an_anion_over_that_travel_e": -1.95, "images": {"charge_switched_uC_per_cm2": [0.0, 6.1, 12.5, 20.0, 30.1, 36.8, 47.2, 70.5, 79.8, 87.4, 94.1, 100.6], "energy_meV_per_formula_unit": [0.0, 7.2, 23.9, 42.5, 51.4, 49.0, 45.3, 51.3, 56.3, 48.8, 31.1, 13.7, 6.0], "largest_force_left_eV_per_A": 0.03}}, "top": {"r²SCAN+rVV10": {"a_b_c_A": [5.189, 5.059, 5.065], "volume_per_cation_site_A3": 33.24, "by_element": {"Sc": {"coordination": 6.1, "bond_A": 2.131, "bader_charge_e": 2.12}, "Hf": {"coordination": 6.4, "bond_A": 2.126, "bader_charge_e": 2.73}, "Zr": {"coordination": 6.5, "bond_A": 2.144, "bader_charge_e": 2.7}, "O": {"coordination": 3.3, "bond_A": 2.13, "bader_charge_e": -1.36}}, "mean_anion_shifts_from_fluorite_A": {"tetragonal_along_a": 0.275, "polar_along_c": -0.101, "antipolar_along_c": -0.077}}, "gap_eV": {"r²SCAN+rVV10": 4.52, "HSE06": 5.69}}}, "with the layers changing roles": {"motion": "The spacer layers turn polar as the polar ones turn into spacers. Halfway is the Pbcn structure, or the tetragonal one where the antipolar shift vanishes.", "barrier_meV_per_formula_unit": {"r²SCAN+rVV10": 103.9, "r²SCAN": 76.6, "PBEsol": 100.3, "HSE06": 62.2}, "HSE06_along_the_band": {"about": "The r²SCAN+rVV10 top is image 8, where the start is 0. HSE06 was run on each inner image whose r²SCAN+rVV10 energy over the start is positive and exceeds 80% of HSE06's at that top, and its highest counts as its top. Its own path wasn't relaxed.", "energy_by_image_meV_per_formula_unit": {"2": 36.0, "3": 54.9, "4": 51.0, "5": 39.3, "6": 28.9, "7": 41.3, "8": 58.2, "9": 62.2, "10": 44.4}}, "another_way": "In r²SCAN+rVV10 this band keeps an antipolar shift halfway, as the Pbcn structure does. A second band to the same state, begun by the tetragonal structure, has a barrier of 61.5 meV per formula unit. So this route's other values aren't for the lowest way to that state.", "polarisation_uC_per_cm2": {"r²SCAN+rVV10": 50.7, "r²SCAN": 48.8, "PBEsol": 50.6, "LDA": 52.7}, "steepest_slope_as_a_field_there_and_back_MV_per_cm": {"r²SCAN+rVV10": [18.1, 16.4], "r²SCAN": [14.5, 13.4], "PBEsol": [17.2, 15.6]}, "reversed_state's_energy_meV_per_formula_unit": {"r²SCAN+rVV10": 12.9, "r²SCAN": 12.9, "PBEsol": 13.9, "LDA": 15.3}, "no_field": "In LDA the band takes another way, or is too irregular for one.", "antipolar_shift_near_halfway_A": {"r²SCAN+rVV10": 0.39, "r²SCAN": 0.4, "PBEsol": 0.39, "LDA": 0.01}, "r²SCAN+rVV10": {"anions'_mean_travel_against_the_cations_A": 0.548, "effective_charge_of_an_anion_over_that_travel_e": -1.95, "images": {"charge_switched_uC_per_cm2": [0.0, 10.1, 21.1, 31.6, 42.1, 46.9, 50.7, 53.5, 59.0, 68.6, 79.5, 91.0, 101.4], "energy_meV_per_formula_unit": [0.0, 16.2, 55.4, 88.2, 100.7, 98.7, 96.6, 99.5, 104.1, 94.3, 63.2, 26.7, 12.9], "largest_force_left_eV_per_A": 0.04}}, "top": {"r²SCAN+rVV10": {"a_b_c_A": [5.517, 5.008, 5.138], "volume_per_cation_site_A3": 35.49, "by_element": {"Sc": {"coordination": 5.4, "bond_A": 2.087, "bader_charge_e": 2.12}, "Hf": {"coordination": 5.7, "bond_A": 2.079, "bader_charge_e": 2.73}, "Zr": {"coordination": 5.7, "bond_A": 2.098, "bader_charge_e": 2.7}, "O": {"coordination": 2.9, "bond_A": 2.085, "bader_charge_e": -1.36}}, "mean_anion_shifts_from_fluorite_A": {"tetragonal_along_a": 0.479, "polar_along_c": -0.054, "antipolar_along_c": 0.313}}, "gap_eV": {"r²SCAN+rVV10": 4.22, "HSE06": 5.39}}}, "across the cation planes": {"motion": "The threefold oxygens go on through a plane of cations, by the Pbcm structure. That moves charge the opposite way to the other two routes.", "barrier_meV_per_formula_unit": {"r²SCAN+rVV10": 158.4, "r²SCAN": 169.4, "PBEsol": 158.6, "LDA": 156.2, "HSE06": 186.4}, "polarisation_uC_per_cm2": {"r²SCAN+rVV10": 67.3, "r²SCAN": 68.2, "PBEsol": 66.9, "LDA": 66.8}, "steepest_slope_as_a_field_there_and_back_MV_per_cm": {"r²SCAN+rVV10": [17.8, 17.3], "r²SCAN": [18.4, 18.3], "PBEsol": [17.9, 17.7], "LDA": [18.7, 18.3]}, "reversed_state's_energy_meV_per_formula_unit": {"r²SCAN+rVV10": 0.9, "r²SCAN": 1.0, "PBEsol": 1.0, "LDA": 0.9}, "r²SCAN+rVV10": {"anions'_mean_travel_against_the_cations_A": 0.702, "effective_charge_of_an_anion_over_that_travel_e": -2.03, "images": {"charge_switched_uC_per_cm2": [0.0, 7.8, 18.5, 32.3, 49.2, 68.1, 85.9, 102.3, 116.2, 126.8, 134.6], "energy_meV_per_formula_unit": [0.0, 9.1, 42.1, 91.9, 138.0, 158.4, 138.7, 90.9, 40.9, 9.8, 0.9], "largest_force_left_eV_per_A": 0.04}}, "top": {"r²SCAN+rVV10": {"a_b_c_A": [5.262, 4.987, 4.971], "volume_per_cation_site_A3": 32.61, "by_element": {"Sc": {"coordination": 5.4, "bond_A": 2.086, "bader_charge_e": 2.1}, "Hf": {"coordination": 6.1, "bond_A": 2.112, "bader_charge_e": 2.72}, "Zr": {"coordination": 6.1, "bond_A": 2.123, "bader_charge_e": 2.67}, "O": {"coordination": 3.1, "bond_A": 2.101, "bader_charge_e": -1.35}}, "mean_anion_shifts_from_fluorite_A": {"tetragonal_along_a": 0.352, "polar_along_c": 0.616, "antipolar_along_c": 0.616}}, "gap_eV": {"r²SCAN+rVV10": 3.8, "HSE06": 4.87}}}}, "easiest_uniform_route": {"r²SCAN+rVV10": "by the tetragonal structure", "r²SCAN": "by the tetragonal structure", "PBEsol": "by the tetragonal structure", "HSE06": "by the tetragonal structure", "note": "r²SCAN+rVV10 counts the second band with the layers changing roles. The other methods have only the first bands."}, "lowest_free_path_found": {"search": "PET-MAD relaxed 14 paths, towards 3 reversed states. The one that was kept, by its r²SCAN+rVV10 top, began as the route across the cation planes, taken by single rows of oxygen. It has 5 high summits in PET-MAD, of which r²SCAN+rVV10 refined 1. No path began from the second, lower band with the layers changing roles, which might have led to a lower one.", "barrier_meV_per_formula_unit": {"r²SCAN+rVV10": 50.3, "r²SCAN": 54.6, "PBEsol": 49.4, "LDA": 48.4}, "PET-MAD": {"deepest_well_on_the_way_under_both_polar_states_meV_per_formula_unit": 12}, "r²SCAN+rVV10": {"barrier_eV_per_cell": 1.61, "barrier_over_the_lowest_uniform_one": 0.89, "rows_of_oxygen_at_the_top": {"under a fifth of the way": 6, "on their way": 2, "over four fifths of the way": 0}}, "top": {"r²SCAN+rVV10": {"a_b_c_A": [5.226, 5.003, 5.055], "volume_per_cation_site_A3": 33.04, "by_element": {"Sc": {"coordination": 5.8, "bond_A": 2.118, "bader_charge_e": 2.11}, "Hf": {"coordination": 6.6, "bond_A": 2.126, "bader_charge_e": 2.72}, "Zr": {"coordination": 6.6, "bond_A": 2.145, "bader_charge_e": 2.68}, "O": {"coordination": 3.4, "bond_A": 2.126, "bader_charge_e": -1.36}}, "mean_anion_shifts_from_fluorite_A": {"tetragonal_along_a": 0.349, "polar_along_c": 0.404, "antipolar_along_c": 0.409}}, "gap_eV": {"r²SCAN+rVV10": 3.94, "HSE06": 5.11}}}, "changes": {"from": "Hf0.75Zr0.25O2, stress-free", "the barrier to uniform reversal by the tetragonal structure, in meV per formula unit": {"r²SCAN+rVV10": -17.1, "r²SCAN": -14.9, "PBEsol": -15.7, "LDA": -17.5, "HSE06": -15.8, "methods_agree_on_the_sign": "yes"}, "the barrier to uniform reversal with the layers changing roles, in meV per formula unit": {"r²SCAN+rVV10": 9.3, "r²SCAN": 9.7, "PBEsol": 7.3, "HSE06": 9.3, "methods_agree_on_the_sign": "yes among these, but there is no value in LDA"}, "the barrier to uniform reversal across the cation planes, in meV per formula unit": {"r²SCAN+rVV10": 0.6, "r²SCAN": -2.2, "PBEsol": -2.7, "LDA": -0.9, "HSE06": -4.3, "methods_agree_on_the_sign": "too close to tell"}, "the barrier on the lowest free path found, in meV per formula unit": {"r²SCAN+rVV10": -8.4, "r²SCAN": -8.7, "PBEsol": -8.7, "LDA": -9.3, "methods_agree_on_the_sign": "yes"}, "the polarisation that reverses by the tetragonal structure, in μC/cm²": {"r²SCAN+rVV10": -3.5, "r²SCAN": -3.4, "PBEsol": -3.5, "LDA": -3.8, "methods_agree_on_the_sign": "yes"}, "the polarisation that reverses across the cation planes, in μC/cm²": {"r²SCAN+rVV10": -0.5, "r²SCAN": -0.7, "PBEsol": -0.4, "LDA": -0.3, "methods_agree_on_the_sign": "too close to tell"}}, "r²SCAN+rVV10_structure_at_the_top_by_the_tetragonal_structure": {"cell_A": [[10.377, 0.0, 0.0], [0.0, 10.117, 0.0], [0.0, 0.0, 10.13]], "fractional_positions": {"Sc": "0.9900 0.0052 0.0306; 0.2474 0.5157 0.2866", "Hf": "0.9953 0.0046 0.5247; 0.0025 0.2486 0.7771; 0.9953 0.5003 0.5215; 0.0083 0.7532 0.2693; 0.2548 0.9958 0.7689; 0.2345 0.2324 0.0092; 0.2380 0.2490 0.5243; 0.2564 0.5040 0.7771; 0.2400 0.7431 0.5255; 0.4947 0.0030 0.0228; 0.5092 0.2429 0.2820; 0.4987 0.2492 0.7766; 0.5116 0.5104 0.0134; 0.4944 0.4992 0.5184; 0.5048 0.7434 0.2733; 0.5027 0.7497 0.7679; 0.7601 0.0041 0.2789; 0.7605 0.0049 0.7755; 0.7381 0.2460 0.0285; 0.7428 0.2453 0.5304; 0.7614 0.5087 0.7751; 0.7458 0.7571 0.0240; 0.7462 0.7465 0.5249", "Zr": "0.0086 0.2511 0.2700; 0.9977 0.5055 0.0283; 0.0052 0.7503 0.7781; 0.2540 0.0049 0.2740; 0.2457 0.7482 0.0251; 0.4949 0.0003 0.5251; 0.7562 0.5033 0.2757", "O": "0.1411 0.1200 0.1472; 0.1040 0.1221 0.3960; 0.1458 0.1136 0.6445; 0.1044 0.1172 0.8971; 0.1172 0.3698 0.1302; 0.1542 0.3713 0.3893; 0.0842 0.3567 0.6276; 0.1570 0.3583 0.8721; 0.1453 0.6248 0.1491; 0.1025 0.6254 0.3995; 0.1475 0.6109 0.6465; 0.1087 0.6142 0.8963; 0.0955 0.8673 0.1308; 0.1625 0.8670 0.3836; 0.0920 0.8623 0.6300; 0.1631 0.8554 0.8752; 0.3902 0.1543 0.1411; 0.3556 0.1357 0.3989; 0.3957 0.1268 0.6508; 0.3520 0.1201 0.8942; 0.4054 0.3913 0.3660; 0.3407 0.3801 0.6380; 0.3979 0.3729 0.9124; 0.3977 0.6111 0.1483; 0.3568 0.6401 0.4005; 0.3972 0.6245 0.6485; 0.3614 0.6268 0.8972; 0.3434 0.8918 0.1282; 0.4148 0.8930 0.3730; 0.3455 0.8778 0.6311; 0.4097 0.8828 0.8808; 0.6411 0.1148 0.1515; 0.6089 0.1156 0.4023; 0.6445 0.1195 0.6542; 0.5991 0.1322 0.9043; 0.5810 0.3649 0.1361; 0.6572 0.3626 0.3867; 0.5849 0.3604 0.6330; 0.6540 0.3802 0.8897; 0.6508 0.6185 0.1399; 0.6035 0.6143 0.3920; 0.6469 0.6143 0.6409; 0.6107 0.6311 0.8900; 0.5873 0.8593 0.1295; 0.6617 0.8593 0.3798; 0.5952 0.8627 0.6327; 0.6559 0.8802 0.8893; 0.8887 0.1381 0.1474; 0.8552 0.1355 0.3991; 0.8960 0.1332 0.6456; 0.8484 0.1446 0.8924; 0.8447 0.3872 0.1284; 0.9086 0.3904 0.3762; 0.8370 0.3893 0.6295; 0.9118 0.3961 0.8767; 0.8979 0.6337 0.1484; 0.8534 0.6337 0.3973; 0.8980 0.6324 0.6470; 0.8569 0.6388 0.8987; 0.8422 0.8872 0.1356; 0.9129 0.8915 0.3792; 0.8420 0.8892 0.6286; 0.9084 0.8923 0.8795"}}, "notes_on_the_results": {"doubts": ["In LDA the band with the layers changing roles settled on another way than in r²SCAN+rVV10, so its top (55.0 meV per formula unit) isn't counted as this route's barrier."]}, "run_times": ["tighter r²SCAN+rVV10 relaxations of the phases in our DFT code, 15 runs (95 atoms): 54 to 119 s each on 8 vCPUs (AMD EPYC 9755).", "one route's r²SCAN+rVV10 relaxations and elastic bands in our DFT code, with starts and steps from PET-MAD, 4 runs (95 atoms): 610 to 1,175 s each on 8 vCPUs (AMD EPYC 9755).", "a search for paths with PET-MAD, and its r²SCAN+rVV10 saddles in our DFT code, 2 runs (95 atoms): 1,017 to 1,782 s each on 16 vCPUs (AMD EPYC 9755).", "r²SCAN+rVV10 single points in our DFT code, with a search for lower electronic states and Bader charges (95 atoms): 2,453 s on 8 vCPUs (AMD EPYC 9755).", "the phases, bands and saddle relaxed again in r²SCAN, in our DFT code, with steps from PET-MAD (95 atoms): 2,172 s on 8 vCPUs (AMD EPYC 9755).", "tighter r²SCAN relaxations of the phases in our DFT code (95 atoms): 412 s on 8 vCPUs (AMD EPYC 9755).", "r²SCAN single points in our DFT code, with a search for lower electronic states (95 atoms): 924 s on 8 vCPUs (AMD EPYC 9755).", "the phases, bands and saddle relaxed again in PBEsol, in our DFT code, with steps from PET-MAD (95 atoms): 1,871 s on 8 vCPUs (AMD EPYC 9755).", "tighter PBEsol relaxations of the phases in our DFT code (95 atoms): 253 s on 8 vCPUs (AMD EPYC 9755).", "PBEsol single points in our DFT code, with a search for lower electronic states (95 atoms): 317 s on 8 vCPUs (AMD EPYC 9755).", "the phases, bands and saddle relaxed again in LDA, in our DFT code, with steps from PET-MAD (95 atoms): 2,961 s on 8 vCPUs (AMD EPYC 9755).", "tighter LDA relaxations of the phases in our DFT code (95 atoms): 232 s on 8 vCPUs (AMD EPYC 9755).", "LDA single points in our DFT code, with a search for lower electronic states (95 atoms): 225 s on 8 vCPUs (AMD EPYC 9755).", "HSE06 single points in our DFT code, with a search for lower electronic states, 2 runs (95 atoms): 77 to 84 s each on one H100.", "r²SCAN+rVV10 single points in our DFT code, with a search for lower electronic states and Berry phases (95 atoms): 2,361 s on 8 vCPUs (AMD EPYC 9755).", "r²SCAN single points in our DFT code, with a search for lower electronic states and Berry phases (95 atoms): 2,935 s on 8 vCPUs (AMD EPYC 9755).", "PBEsol single points in our DFT code, with a search for lower electronic states and Berry phases (95 atoms): 667 s on 8 vCPUs (AMD EPYC 9755).", "LDA single points in our DFT code, with a search for lower electronic states and Berry phases (95 atoms): 623 s on 8 vCPUs (AMD EPYC 9755).", "r²SCAN+rVV10 single points in our DFT code, with a search for lower electronic states, 3 runs (95 atoms): 247 to 373 s each on 8 vCPUs (AMD EPYC 9755)."]}